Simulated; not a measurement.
{"formula": "CaCrTi(PO4)3", "space_group": "R3c", "property": "orbital make-up of the electronic states", "method": {"name": "r²SCAN+U (U = 1 eV on Cr and 1.4 eV on Ti), with Löwdin's projections of the states", "program": "our DFT code", "known_error": "In our tests on eleven compounds of Cr to Ni, VASP's U, which acts on other orbitals than our DFT code's, gave the d states 1 to 9 points more of the valence edge, in one made the lowest empty state another band's, and moved the d states' centre up by up to 0.4 eV and the anion's p down by up to 0.6 in the five where those were compared, while another choice of orbitals often changes a share by 10 to 60% of itself."}, "notes": ["Our DFT code projects the states on free atoms' orbitals, made orthogonal by Löwdin's method, and our own script averages over energy, so counts and shares are approximate.", "A shell's centre is the mean energy of the middle 80% of its filled states, over all its element's atoms, and its marks are the means around their 10% and 90% points. Its count includes its share of the bonds, so a formally empty shell has one too.", "What a shell has below the lowest energy that is counted, as in the 2s bands of N, O and F, is left out, so its count can be short.", "Energies are from the valence-band top, and states are counted down to −12 eV. A shell may have gaps between its marks, so its centre is a mean and needn't be a level. Weight in a distant band can pull a mark far out, and the centre too.", "The U lowers the filled states of the shell that it acts on and raises the empty ones, so these figures depend on its size.", "The shares of the highest filled and the lowest empty state are means over any states that are degenerate with them. Those within 0.3 eV can differ, since a flatter band nearby can outweigh that state.", "The rest of the states lies in shells that aren't named, such as most elements' outer s, or in no orbital, as between the atoms. Most metals' empty p shells aren't projected on, so their neighbours' counts and shares take in part of that weight.", "The empty d shell of Ca is projected on for the shares, and not for the counts.", "The d shell of Ca is wide enough to take in part of the neighbours' states, so its weight in the filled states can be too high.", "The remaining notes are on the crystal's structure and ground state.", "In our tests on oxides, the gap in r²SCAN with a U missed measured ones by 0.5 eV on average, and was about as often too wide as too narrow.", "r²SCAN+U can choose the wrong magnetic order, or give one to a crystal that really has none."], "structure": {"cell": {"a": 8.529, "c": 21.72}, "sites": [["Ca", "6a", 0, 0, 0.0003], ["Cr", "6a", 0, 0, 0.1437], ["Ti", "6a", 0, 0, 0.352], ["P", "18b", 0.0007, 0.2894, 0.2477], ["O", "18b", 0.017, 0.2014, 0.1898], ["O", "18b", 0.0289, 0.1894, 0.9145], ["O", "18b", 0.1523, 0.4719, 0.9733], ["O", "18b", 0.166, 0.4801, 0.2501]], "relaxed_in": "r²SCAN+U (U = 1 eV on Cr and 1.4 eV on Ti)", "starting_structure": "a calculated one from the Materials Project"}, "values": {"filled_shells": {"Cr 3d": {"electrons_per_atom": 4.0, "centre_eV": -2.13, "lower_mark_eV": -6.1, "upper_mark_eV": 0.0}, "Ti 3d": {"electrons_per_atom": 1.9, "centre_eV": -4.67, "lower_mark_eV": -7.9, "upper_mark_eV": -1.9}, "P 3p": {"electrons_per_atom": 1.0, "centre_eV": -5.78, "lower_mark_eV": -6.9, "upper_mark_eV": -2.9}, "O 2p": {"electrons_per_atom": 5.0, "centre_eV": -3.55, "lower_mark_eV": -7.1, "upper_mark_eV": -1.1}}, "shares_within_0.3_eV_of_the_valence_band_top_percent": {"Cr 3d": 51, "O 2p": 43, "P 3p": 1, "Ti 3d": 1, "the rest": 3}, "shares_within_0.3_eV_of_the_conduction_band_bottom_percent": {"Ti 3d": 81, "O 2p": 13, "P 3p": 2, "Cr 3d": 1, "the rest": 4}, "shares_of_the_highest_filled_state_percent": {"Cr 3d": 49, "O 2p": 46, "P 3p": 1, "the rest": 3}, "shares_of_the_lowest_empty_state_percent": {"Ti 3d": 82, "O 2p": 10, "P 3p": 1, "Ca 3d": 1, "the rest": 5}}, "ground_state": {"method": "r²SCAN+U", "program": "our DFT code", "energy_above_hull_meV_per_atom": 0, "magnetic_order": "antiferromagnetic"}, "run_times": {"this_property": ["Our DFT code, r²SCAN+U single point with density of states, 2 runs (36 atoms, 4×4×4 k-mesh, 8×8×8 k-mesh for the density of states, spin-polarised): 3.8 to 3.9 min each on 16 vCPUs (AMD EPYC).", "Of these, the runs added for the analysis of the shells (methods run: r²SCAN+U) used 62 vCPU-minutes.", "Of these, the runs added for the analysis of the band edges (methods run: r²SCAN+U) used 60 vCPU-minutes.", "A calculation may also rest on runs that weren't added for it."]}}